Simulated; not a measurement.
{"formula": "BaRhPuS3", "space_group": "Cmcm", "property": "magnetic ground state among collinear orders", "method": {"name": "r²SCAN", "program": "dft", "known_error": "On compounds of Ce, Yb and the actinides in our tests, it told rightly whether a magnet has a net moment or is an antiferromagnet in 29 of 41, and gave moments to 30 of 43 that have no magnetic order."}, "notes": ["The moments are spins alone, and a site's is that within a sphere whose radius is about 0.4 of its atom's shortest bond.", "A label such as S1 counts that element's sites, in the structure's order.", "The values with spin–orbit coupling rest on a further run, with no atom moved and the spins started along c. All the others leave it out. A small change in an actinide's spin doesn't show that the coupling matters little.", "A partly filled 5f shell has several states in r²SCAN, and a calculation can end in one that is up to 0.1 eV per atom above the lowest, with another gap and another ranking of the magnetic orders. In our tests, r²SCAN's volumes for metals with moments on plutonium ran from 6% too small to 10% too large.", "The moments on plutonium are the spins alone, without the orbital moment, which opposes the spin and is usually as large or larger. The real moments on plutonium, and their order, may be quite different, and in many such metals they vanish. With five 5f electrons plutonium's real moment is about 1 μB at most, and with six it is zero, so a larger spin here doesn't mean a larger real moment.", "DFT can miss strong correlation in the 5f bands of plutonium, so the real states at the Fermi level may be quite different.", "r²SCAN can give a metal moments that are too large, or that the real one lacks, and can choose the wrong order."], "caution": "Some of these results are doubtful; see the notes after them.", "values": {"magnetic_order": "antiferromagnetic", "kind_of_order_is_decided_in_this_method": false, "net_moment_μB_per_formula_unit": 0.0, "site_moments_μB": {"Rh": [0.5, -0.5], "Pu": [4.32, -4.32], "S1": [0.08, -0.08], "S2": [0.09, -0.09]}, "with_spin_orbit": {"sizes_of_spin_moments_μB": {"Rh": 0.47, "Pu": 4.11}}, "without_it_on_the_same_k_points": {"sizes_of_spin_moments_μB": {"Rh": 0.51, "Pu": 4.32}}, "list_of_orders": [{"order": "the ground state's order (spins opposed in all of the Pu–Rh pairs at 3.23 Å, none of the Pu–Pu pairs at 3.90 Å, none at 5.08 Å, none of the Pu–Rh pairs at 7.09 Å and all of the Pu–Pu pairs at 7.26 Å)", "energy_meV_per_magnetic_atom": -0.9}, {"order": "Pu opposed to Rh (spins opposed in all of the Pu–Rh pairs at 3.23 Å, none of the Pu–Pu pairs at 3.90 Å, none at 5.08 Å, all of the Pu–Rh pairs at 7.09 Å and none of the Pu–Pu pairs at 7.26 Å) (0.6 μB on Rh)", "energy_meV_per_magnetic_atom": 0}, {"order": "spins opposed in none of the Pu–Pu pairs at 3.90 Å, all at 5.08 Å and all at 7.26 Å (no moment on Rh)", "energy_meV_per_magnetic_atom": 20}]}, "structure": {"cell": {"a": 3.886, "b": 14.009, "c": 10.168}, "sites": [["Ba", "4c", 0, 0.2567, 0.25], ["Rh", "4c", 0, 0.526, 0.25], ["Pu", "4a", 0, 0, 0], ["S", "4c", 0, 0.9321, 0.25], ["S", "8f", 0, 0.3652, 0.5624]], "relaxed_in": "r²SCAN", "starting_structure": "a calculated one from the Alexandria database"}, "ground_state": {"method": "r²SCAN", "program": "dft", "energy_above_hull_meV_per_atom": 68}, "notes_on_the_results": {"notes": ["By their coarse meshes of k-points, the list's energies can be several meV off.", "The magnetic order is undecided, since the lowest states are too close to rank with confidence. One of them has a net moment of 3.8 μB per formula unit, and the values are for another. Spins are parallel out to 6.40 Å, and opposed in all of the Pu–Pu pairs at 7.27 Å and in none at 7.77 Å. The spins form alternating (010) layers, 7.0 Å apart.", "This is the lowest state found from 13 collinear starts. The list's distances and energies, per Pu, are from rougher runs with fewer k-points, on the structure relaxed from parallel spins. With the two compared states relaxed and with the full k-points, this state lies 0.8 meV per Pu below the state that parallel spins led to. Some spins of a parallel start turned over by themselves, so there is no relaxed parallel state to compare with. The list leaves out further states, from +21 up."]}}